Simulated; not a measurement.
{"material": "amorphous SiO₂/largely crystalline HfO₂ with an oxide layer of Tm, at 3.6×10¹⁴ cations/cm²", "family": "thinner and thicker dipole layers between amorphous silica and largely crystalline hafnia", "design": {"dopant": "Tm", "codopant": null, "share": 50, "cations": 4}, "added_cations_1e14_per_cm2": {"Tm": 3.63}, "method": "Learned potentials made this structure. NEP89 quenched the two films, and PET-MAD relaxed them, and then, with every mass set to 25 u, melted the middle of the stack at 5000 K, held it at 3200 K for 4.5 ps, cooled it to 1400 K in 9 ps and then to 100 K, and relaxed it. r²SCAN in our DFT code at 500 eV (PAW, Γ point, dipole correction) then relaxed it for up to 12 steps, towards 0.12 eV/Å. Atoms tagged 0 stayed where the potentials put them, and those tagged 2 moved as one body. The undoped stacks' and crystalline oxides' values were calculated beforehand in our DFT code, with the same PAW files. A threshold shift is the vacuum step of a blank, which is the same stack with a layer of HfO₂, less this stack's. The learned potential is poor for open 4f shells, so it melted Lu in place of Tm, and only the DFT relaxation tells the two apart. There Tm is trivalent, with its 4f electrons held in the core, so their levels are left out of the gap. The blank's layer has as many cations as this one. What HSE06 adds to the blank is taken from a blank with eight. No cell was tested for whether bonds still join the silica to the hafnia.", "check_against_measurements": "At this dose the method failed its check. With La, Al and Y, mean shifts from the blank were 0.165 V off, where predicting no shift gives 0.166, though the three came out in the measured order. From the stack with no layer, which wasn't the check's zero, they were 0.05 V off. The measured values were interpolated or scaled from other doses, and the other elements and quantities are unchecked at this one. No measured shift was compared for Tm.", "limits": "There is no silicon channel, gate metal or fixed charge, and the layer was put at the interface by hand. The potentials have no explicit long-range electrostatics. PET-MAD's energies favour large dipoles more than r²SCAN's do, so it probably exaggerates differences between layers. The slab's free faces can set its gap. The melt's height is fixed by an assumed volume for each oxide, which the added thickness mostly repeats.", "note": "This is one small glass. Its step scatters from glass to glass by 0.6 to 1.2 V, depending on the layer, so only the mean of many is a prediction. A state's shares are as our DFT code divides it among the atoms, and another division would give other shares.", "caution": "Some of these results are doubtful; see the notes after them.", "zero_of_the_shifts": "The blank only adds HfO₂ to HfO₂, which should shift nothing, yet its vacuum step lies 0.21 ± 0.05 V from that of the stack with no layer, for an unknown cause. So the zero of these shifts is unsure by about that much, and those from the blank were mostly more negative than the measured ones. This layer's mean shift is negative from the blank and positive from the stack with no layer, so the calculation doesn't show which way it moves a threshold.", "threshold_shift_of_all_cells_V": {"mean": -0.012, "standard_error": 0.068, "cells": 128, "mean_from_the_stack_with_no_layer": 0.201}, "r2SCAN": {"vacuum_step_hafnia_less_silica_eV": -1.587, "slab_gap_eV": 3.984, "highest_filled_state_shares": {"O": 0.94, "Si": 0.0, "Hf": 0.03, "Tm": 0.02}, "lowest_empty_state_shares": {"O": 0.39, "Si": 0.0, "Hf": 0.6, "Tm": 0.0}, "threshold_shift_V": 0.667, "largest_force_left_eV_per_angstrom": 0.489, "dopants": {"Tm": {"effective_coordination_number": 5.28, "oxygen_bond_angstrom": 2.212, "share_of_its_oxygens_on_Si": 0.39, "share_of_its_oxygens_on_Hf": 0.78}}, "Si_O_Si_bridges": 43, "oxygens_on_one_Si": 10, "O_O_bonds": 0}, "structure_from_the_learned_potentials": {"cell_angstrom": [10.5, 10.5, 28.0], "elements": "O Si O Si O O O O O O Si O Si O O O O Si O Si O O O Si O O Si O O O O Si Si Si O O Si O Si O O O O O O O Si Si Si O Si O Si Si O Si O O O O Si O Si Si O O O O O O Si O O Hf O O Hf Hf Hf Hf O Hf O O Hf O Hf Hf Hf Hf O Hf O O O Hf O O Hf Hf O O O O O O O O O O O Hf Hf O O O O O Hf O Hf Hf O Hf Hf O O O Hf O O O O O O O Hf O O O O O O O O Tm O O O Tm Tm O O Tm", "tags": "0111001110100100101001000110011000001110001100011101000001111011111110112112122221121222211112211221122221221212112122212112111222211211111212111111111111", "positions_angstrom": [[3.092, 1.121, 7.696], [9.55, 8.836, 11.494], [5.381, 6.155, 9.75], [4.053, 8.542, 12.643], [2.183, 6.984, 5.905], [3.866, 6.94, 7.946], [1.961, 2.281, 9.631], [9.931, 8.093, 10.088], [2.204, 1.058, 11.915], [9.058, 6.115, 8.614], [1.798, 10.105, 11.299], [5.565, 9.463, 7.538], [1.804, 0.98, 8.662], [0.368, 5.589, 10.427], [3.583, 2.873, 5.882], [0.832, 9.074, 6.544], [8.329, 4.312, 10.562], [8.568, 6.41, 7.104], [1.828, 10.204, 9.665], [7.041, 9.083, 8.099], [3.903, 4.361, 8.179], [9.271, 7.836, 12.678], [1.005, 6.893, 8.217], [4.42, 4.039, 6.665], [9.868, 6.897, 6.214], [6.848, 8.501, 9.615], [4.901, 3.191, 15.445], [9.535, 0.22, 5.535], [8.294, 2.97, 8.165], [1.91, 3.756, 11.731], [2.753, 8.897, 11.727], [8.001, 0.454, 6.068], [0.483, 0.132, 6.27], [3.167, 1.306, 6.091], [6.786, 10.088, 5.33], [8.024, 4.979, 6.481], [1.699, 5.328, 11.339], [7.213, 6.47, 11.491], [5.801, 2.637, 11.408], [7.524, 7.674, 7.346], [7.779, 2.079, 5.89], [0.487, 0.898, 7.717], [8.755, 1.804, 10.724], [5.235, 8.185, 11.586], [7.997, 10.326, 7.597], [5.934, 3.531, 6.872], [3.774, 6.914, 6.301], [8.015, 2.931, 9.776], [2.586, 2.429, 11.135], [0.314, 9.812, 11.862], [7.532, 3.424, 6.813], [6.406, 2.665, 9.896], [3.947, 5.738, 9.052], [5.308, 9.598, 5.941], [4.627, 8.132, 5.59], [0.841, 7.464, 6.693], [4.285, 0.281, 5.523], [8.84, 1.042, 13.488], [6.14, 8.839, 15.356], [8.291, 9.879, 11.455], [8.137, 0.902, 11.971], [4.343, 5.45, 5.837], [10.358, 6.686, 9.378], [6.161, 7.335, 10.578], [6.294, 4.004, 12.181], [1.434, 6.087, 12.72], [4.207, 2.548, 11.278], [2.921, 5.714, 10.304], [4.292, 9.856, 13.565], [1.712, 0.873, 5.459], [7.631, 4.949, 11.892], [6.572, 1.378, 12.136], [3.764, 3.11, 20.663], [6.676, 8.429, 17.182], [2.003, 3.118, 17.184], [8.964, 8.357, 22.618], [4.868, 10.343, 15.362], [10.261, 3.106, 22.246], [2.35, 8.358, 21.145], [5.013, 3.106, 22.247], [6.485, 10.106, 20.855], [9.676, 10.213, 14.994], [5.26, 8.208, 18.739], [9.014, 6.605, 20.66], [9.145, 10.288, 18.524], [8.964, 1.359, 22.617], [10.261, 6.605, 22.245], [10.262, 10.105, 22.246], [7.598, 1.356, 21.142], [1.136, 5.045, 17.057], [2.694, 8.335, 18.891], [3.582, 3.272, 18.532], [10.371, 8.276, 15.101], [9.013, 10.105, 20.66], [3.715, 8.359, 22.621], [6.461, 4.913, 17.3], [8.456, 9.822, 16.647], [3.715, 4.863, 22.622], [2.349, 4.859, 21.146], [3.916, 6.641, 18.468], [5.274, 6.601, 16.821], [0.905, 4.856, 22.668], [3.715, 1.359, 22.62], [8.965, 4.858, 22.618], [1.236, 6.608, 20.857], [5.671, 10.312, 17.443], [9.015, 3.106, 20.659], [6.158, 8.355, 22.666], [3.24, 9.96, 16.655], [6.486, 3.106, 20.857], [0.509, 9.874, 17.904], [5.012, 10.105, 22.247], [1.157, 1.207, 17.068], [8.177, 8.416, 18.924], [6.157, 1.356, 22.668], [3.552, 3.904, 14.966], [1.236, 3.106, 20.858], [1.236, 10.108, 20.858], [7.599, 4.856, 21.142], [5.983, 4.461, 15.293], [2.348, 1.357, 21.146], [9.127, 6.456, 18.55], [2.681, 6.426, 16.635], [7.598, 8.357, 21.143], [4.047, 9.923, 18.548], [10.355, 1.631, 18.581], [7.834, 1.328, 19.019], [3.764, 10.107, 20.662], [5.012, 6.605, 22.246], [6.485, 6.606, 20.855], [3.764, 6.609, 20.662], [7.748, 4.814, 19.04], [1.087, 10.483, 15.427], [0.907, 8.356, 22.67], [10.207, 4.613, 18.416], [4.978, 3.053, 17.114], [8.906, 3.026, 18.516], [5.008, 4.903, 18.758], [0.274, 6.919, 17.597], [0.907, 1.355, 22.67], [2.48, 4.978, 18.95], [6.157, 4.855, 22.668], [7.776, 6.552, 17.084], [2.932, 1.288, 18.858], [3.824, 7.306, 13.627], [10.217, 6.444, 13.818], [7.966, 3.528, 16.789], [8.614, 4.851, 13.216], [9.956, 1.718, 15.972], [8.953, 3.324, 14.909], [4.178, 5.928, 15.025], [5.314, 1.741, 14.916], [10.474, 4.781, 15.446], [1.444, 8.486, 16.579]]}, "structure_after_r2SCAN": {"cell_angstrom": [10.5, 10.5, 28.0], "elements": "O Si O Si O O O O O O Si O Si O O O O Si O Si O O O Si O O Si O O O O Si Si Si O O Si O Si O O O O O O O Si Si Si O Si O Si Si O Si O O O O Si O Si Si O O O O O O Si O O Hf O O Hf Hf Hf Hf O Hf O O Hf O Hf Hf Hf Hf O Hf O O O Hf O O Hf Hf O O O O O O O O O O O Hf Hf O O O O O Hf O Hf Hf O Hf Hf O O O Hf O O O O O O O Hf O O O O O O O O Tm O O O Tm Tm O O Tm", "tags": "0111001110100100101001000110011000001110001100011101000001111011111110112112122221121222211112211221122221221212112122212112111222211211111212111111111111", "positions_angstrom": [[3.092, 1.121, 7.696], [9.535, 8.866, 11.476], [5.419, 6.072, 9.712], [4.043, 8.714, 12.597], [2.183, 6.984, 5.905], [3.866, 6.94, 7.946], [1.962, 2.291, 9.618], [10.002, 7.972, 10.213], [2.169, 1.11, 11.915], [9.058, 6.115, 8.614], [1.791, 10.163, 11.3], [5.565, 9.463, 7.538], [1.804, 0.98, 8.662], [0.384, 5.453, 10.344], [3.583, 2.873, 5.882], [0.832, 9.074, 6.544], [8.319, 4.386, 10.428], [8.568, 6.41, 7.104], [1.759, 10.219, 9.676], [7.041, 9.083, 8.099], [3.903, 4.361, 8.179], [9.235, 8.158, 12.862], [1.005, 6.893, 8.217], [4.42, 4.039, 6.665], [9.868, 6.897, 6.214], [6.759, 8.476, 9.618], [5.42, 3.293, 14.807], [9.535, 0.22, 5.535], [8.294, 2.97, 8.165], [1.896, 3.759, 11.745], [2.743, 8.946, 11.666], [8.001, 0.454, 6.068], [0.483, 0.132, 6.27], [3.167, 1.306, 6.091], [6.786, 10.088, 5.33], [8.024, 4.979, 6.481], [1.708, 5.311, 11.282], [7.249, 6.483, 11.498], [5.8, 2.623, 11.291], [7.524, 7.674, 7.346], [7.779, 2.079, 5.89], [0.487, 0.898, 7.717], [8.796, 1.877, 10.573], [5.1, 7.835, 11.677], [7.997, 10.326, 7.597], [5.934, 3.531, 6.872], [3.774, 6.914, 6.301], [7.984, 2.99, 9.715], [2.59, 2.454, 11.112], [0.317, 9.84, 11.937], [7.532, 3.424, 6.813], [6.372, 2.76, 9.781], [3.947, 5.738, 9.052], [5.308, 9.598, 5.941], [4.627, 8.132, 5.59], [0.841, 7.464, 6.693], [4.285, 0.281, 5.523], [8.933, 1.062, 13.157], [6.566, 8.862, 14.692], [8.357, 9.909, 11.132], [8.165, 0.903, 11.724], [4.343, 5.45, 5.837], [10.379, 6.62, 9.371], [6.142, 7.265, 10.56], [6.348, 3.973, 12.082], [1.498, 6.22, 12.562], [4.203, 2.572, 11.226], [2.948, 5.708, 10.301], [4.626, 10.134, 13.059], [1.712, 0.873, 5.459], [7.677, 4.937, 11.798], [6.585, 1.288, 11.817], [4.447, 3.069, 19.986], [7.276, 8.439, 16.479], [2.61, 2.996, 16.517], [9.648, 8.315, 21.941], [5.447, 10.501, 14.802], [10.944, 3.064, 21.569], [3.033, 8.317, 20.468], [5.696, 3.065, 21.571], [7.168, 10.065, 20.179], [10.228, 9.984, 14.296], [5.905, 8.213, 18.072], [9.697, 6.564, 19.983], [9.811, 10.228, 17.824], [9.647, 1.317, 21.941], [10.944, 6.564, 21.569], [10.946, 10.064, 21.57], [8.282, 1.315, 20.465], [1.774, 4.92, 16.423], [3.353, 8.309, 18.182], [4.179, 3.193, 17.865], [10.891, 8.134, 14.753], [9.696, 10.064, 19.984], [4.399, 8.318, 21.944], [7.146, 4.913, 16.652], [8.986, 9.737, 16.009], [4.398, 4.821, 21.945], [3.032, 4.818, 20.469], [4.587, 6.594, 17.826], [5.957, 6.636, 16.187], [1.589, 4.815, 21.991], [4.398, 1.318, 21.944], [9.648, 4.816, 21.942], [1.919, 6.567, 20.18], [6.266, 10.328, 16.79], [9.698, 3.065, 19.983], [6.841, 8.314, 21.989], [3.768, 10.234, 16.046], [7.17, 3.064, 20.18], [1.144, 9.79, 17.143], [5.696, 10.064, 21.57], [1.808, 1.036, 16.254], [8.827, 8.348, 18.26], [6.84, 1.314, 21.992], [4.1, 4.095, 14.349], [1.919, 3.065, 20.182], [1.919, 10.067, 20.181], [8.283, 4.815, 20.466], [6.528, 4.525, 14.725], [3.031, 1.316, 20.47], [9.806, 6.435, 17.856], [3.381, 6.277, 16.087], [8.282, 8.315, 20.466], [4.645, 9.915, 17.907], [10.99, 1.567, 17.785], [8.499, 1.268, 18.363], [4.447, 10.066, 19.986], [5.695, 6.564, 21.569], [7.168, 6.564, 20.179], [4.448, 6.568, 19.985], [8.415, 4.821, 18.361], [1.68, 10.272, 14.605], [1.59, 8.315, 21.993], [10.861, 4.549, 17.79], [5.501, 2.959, 16.43], [9.572, 2.961, 17.874], [5.667, 4.853, 18.051], [0.986, 6.816, 16.949], [1.59, 1.314, 21.993], [3.127, 4.906, 18.314], [6.84, 4.814, 21.991], [8.49, 6.52, 16.318], [3.577, 1.252, 18.303], [3.658, 7.864, 13.934], [10.277, 6.414, 13.728], [8.534, 3.394, 16.18], [8.777, 4.834, 12.99], [10.589, 1.495, 15.218], [9.491, 3.07, 14.32], [4.791, 6.108, 14.438], [5.83, 1.872, 14.21], [10.961, 4.637, 14.929], [2.218, 8.366, 15.783]]}, "notes_on_the_results": {"known_limit": "Where our DFT code holds a lanthanide's 4f shell in the core, it uses pslibrary's PAW files with an added f projector. That projector was set by agreement with VASP, so a repeat in VASP isn't wholly independent. "}, "run_times": ["melt and quench of 2 cells with the learned potential PET-MAD, 64 runs (154 atoms): 1,906 to 5,126 s each on 4 vCPUs (AMD EPYC, Intel Xeon).", "r²SCAN relaxation in our DFT code, 128 runs (154 atoms): 114 to 823 s each on 16 vCPUs (AMD EPYC, Intel Xeon).", "HSE06 single point in our DFT code, 4 runs (154 atoms): 477 to 564 s each on 16 vCPUs (AMD EPYC)."]}